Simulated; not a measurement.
{"formula": "AgHg2BS4", "space_group": "Pmn2_1", "property": "point defect", "of": {"defect": "S on B's site"}, "method": {"name": "HSE06 supercell at one k-point, with the atoms held where r²SCAN left them after a search in PBEsol, and corrected for its size", "program": "VASP 6.6.1, with our DFT code for the band gap and the permittivities, and pydefect 0.10.1 for the correction"}, "notes": ["Charges from +3 to −1 were calculated, in a supercell of 64 atoms whose images lie 12.1 Å apart. There, at one mean-value k-point, away from Γ, VASP relaxed 19 defect structures with PBEsol, and then, with r²SCAN, the best at each charge that the defect held. A relaxation stops, often at its first step in the second functional, once it is predicted to gain under 4 meV more in the first or 8 meV in the second, and that gain is counted. One that runs out of steps may have up to 50 meV left. The size correction (after Kumagai and Oba) uses a static permittivity of 14 to 23 by axis.", "Only the nearest neighbours are listed, so longer bonds may be left out.", "The remaining notes are on the crystal's structure and ground state.", "r²SCAN puts Cu's and Ag's filled d levels too high, so such a compound's gap is typically 0.6 to 1.1 eV too narrow, and can close."], "caution": "Some of these results are doubtful; see the notes after them.", "values": {"host_band_gap_eV": 1.64, "stable_charges": [3, 1, 0, -1], "further_charges_may_be_stable": true, "transition_levels": [{"charges": "+3/+1", "above_valence_band_eV": 0.64, "below_conduction_band_eV": 1.01}, {"charges": "+1/0", "above_valence_band_eV": 1.05, "below_conduction_band_eV": 0.59}, {"charges": "0/-1", "above_valence_band_eV": 1.06, "below_conduction_band_eV": 0.58}]}, "structure": {"cell": {"a": 7.796, "b": 6.621, "c": 6.456}, "sites": [["Ag", "2a", 0, 0.148, 0], ["Hg", "4b", 0.2432, 0.2992, 0.4694], ["B", "2a", 0, 0.8108, 0.4944], ["S", "2a", 0, 0.0816, 0.6084], ["S", "2a", 0, 0.8099, 0.1947], ["S", "4b", 0.2088, 0.6784, 0.5848]], "relaxed_in": "r²SCAN", "starting_structure": "a calculated one from the Alexandria database"}, "ground_state": {"method": "r²SCAN", "program": "our DFT code", "energy_above_hull_meV_per_atom": 29, "magnetic_order": "none"}, "notes_on_the_results": {"notes": ["VASP then ran HSE06 on five of the defect's structures and on the perfect cell, with the atoms held. Those are the states that were stable in r²SCAN or might become so, and the hybrid hasn't tested any other charge. The valence-band top is the perfect cell's highest level, moved by r²SCAN's step from its k-point to the true top, and the gap of 1.6 eV is HSE06's by our DFT code. These values leave out spin–orbit coupling, which narrows the ground state's gap by 0.02 eV.", "As the Fermi level rises through the gap, the defect's charge goes from +3 to +1, then 0, then −1. (+3/+1) lies 0.64 eV above the valence-band top and 1.01 eV below the conduction-band bottom. It takes more than one electron at once, but there the charge +2 lies 0.01 eV higher, so near that a negative U isn't shown. (+1/0) lies 1.05 eV above the valence-band top and 0.59 eV below the conduction-band bottom. (0/−1) lies 1.06 eV above the valence-band top and 0.58 eV below the conduction-band bottom.", "Counting from the valence-band top, the study from r²SCAN's energies, in the same gap, has (+3/+1) at 0.49 eV; (+1/0) at 0.91 eV; (0/−1) at 1.05 eV.", "At a charge of +3, it has 4 S at 1.98 to 2.05 Å, where B had 4 S at 1.94 Å. At a charge of +1, it has 3 S at 2.02 to 2.33 Å, where B had 4 S at 1.94 Å (of which 1 S is now 2.66 Å away), and 2 S atoms have moved 0.6 to 0.8 Å away from the defect's site. At a charge of 0, with one unpaired electron and 56% of the atoms' spin on two S, it has 2 S at 2.00 to 2.09 Å, where B had 4 S at 1.94 Å (of which 2 S are now 2.74 to 2.88 Å away), and lies 0.7 Å off the site, and 2 S atoms have moved 0.7 Å away from the defect's site. At a charge of −1, it has 2 S at 2.06 to 2.09 Å, where B had 4 S at 1.94 Å (of which 2 S are now 2.93 to 3.01 Å away), and lies 1.1 Å off the site, and 2 S atoms have moved 0.7 to 0.8 Å away from the defect's site.", "The charge 0 is stable by only 0.01 eV, which is within this method's error, so it may not be stable at all."], "on_the_method": {"known_error": "This sort of defect wasn't checked systematically, but donors' levels deeper than 0.1 eV were 0.3 eV from measured ones on average, and anion vacancies' 0.5 eV."}}, "run_times": {"this_property": ["Our DFT code, r²SCAN single point (16 atoms, 36 k-points): 16 s on 4 vCPUs (Intel Xeon 6975P-C).", "Our DFT code, HSE06 single point with band energies (16 atoms, 54 k-points, bands at 2 k-points): 3.2 min on 16 vCPUs (AMD EPYC).", "Our DFT code, r²SCAN single point with band energies (16 atoms, 64 k-points, bands at 4 k-points): 21 s on 4 vCPUs (AMD EPYC).", "Our DFT code, r²SCAN DFPT Γ-point phonons, permittivity and Born charges with their ground state (16 atoms, 72 k-points, 294-point k-mesh for the density and further k-points of its own for the field's response): 2.9 min on 16 vCPUs (AMD EPYC).", "Our DFT code, r²SCAN DFPT Γ-point phonons with their ground state (16 atoms, 256 k-points): 3.3 min on 16 vCPUs (AMD EPYC).", "pydefect, finite-size charge corrections, 24 runs: 2 to 4 s each on 4 vCPUs, summing to 65 s.", "Its runs, timed or not, include those on the perfect crystal, and the semilocal search for the defect's structures."]}}